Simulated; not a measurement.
{"formula": "CaMg2Rh2", "space_group": "P4/mbm", "property": "orbital make-up of the electronic states", "method": {"name": "r²SCAN, with Löwdin's projections of the states", "program": "our DFT code", "known_error": "In our tests on 61 crystals, our DFT code and VASP agreed within 0.05 eV on a centre and 1 point on a share nine times in ten, but another choice of orbitals often changes a share by 10 to 60% of itself, and typically moves a centre by 0.1 eV, or by 0.3 for an early metal's d and 0.7 for a metal's p."}, "notes": ["Our DFT code projects the states on free atoms' orbitals, made orthogonal by Löwdin's method, and our own script averages over energy, so counts and shares are approximate.", "A shell's centre is the mean energy of the middle 80% of its filled states, over all its element's atoms, and its marks are the means around their 10% and 90% points. Its count includes its share of the bonds, so a formally empty shell has one too.", "Energies are from the Fermi level, and states are counted down to −12 eV. A shell may have gaps between its marks, so its centre is a mean and needn't be a level. Weight in a distant band can pull a mark far out, and the centre too.", "Densities of states are of both spins, and are converged to about 5%, except beside narrow peaks and in dips. Those at the Fermi level are averaged over about 0.1 eV, so beside a steep edge they take in its tail.", "The empty d shell of Ca is projected on for the shares, and not for the counts.", "The d shell of Ca is wide enough to take in part of the neighbours' states, so its weight at the Fermi level can be too high."], "caution": "Some of these results are doubtful; see the notes after them.", "structure": {"cell": {"a": 7.573, "c": 3.118}, "sites": [["Ca", "2a", 0, 0, 0], ["Mg", "4h", 0.1386, 0.6386, 0.5], ["Rh", "4g", 0.3457, 0.8457, 0]], "relaxed_in": "r²SCAN", "starting_structure": "a calculated one from the Open Quantum Materials Database"}, "values": {"filled_shells": {"Rh 4d": {"electrons_per_atom": 9.0, "centre_eV": -1.61, "lower_mark_eV": -2.8, "upper_mark_eV": -0.6}}, "states_at_the_fermi_level_per_eV_per_atom": 0.27, "mean_states_per_eV_per_atom_in_ranges_from_the_fermi_level": {"−1.5 to 0 eV": 1.28, "−0.3 to 0 eV": 0.38, "0 to 0.3 eV": 0.26, "0 to 1.5 eV": 0.28}, "shares_at_the_fermi_level_percent": {"Rh 4d": 41, "Ca 3d": 16, "the rest": 43}, "states_at_the_fermi_level_per_eV_per_atom_of_its_element": {"Ca 3d": 0.22, "Rh 4d": 0.28}}, "ground_state": {"method": "r²SCAN", "program": "our DFT code", "energy_above_hull_meV_per_atom": 41, "magnetic_order": "none"}, "notes_on_the_results": {"notes": ["Within 1.5 eV of the Fermi level the density of states, per eV and atom and averaged over about 0.1 eV, is highest (2.03) at −1.15 eV. It stays above half of that from −2.63 to −0.43 eV, which reaches beyond those 1.5 eV. Within 1.5 eV of the Fermi level it is lowest (0.25) at +1.15 eV.", "The rest of the states lies in shells that aren't named, such as most elements' outer s, or in no orbital, as between the atoms. At the Fermi level it is so large that the named shells are a poor description. Most metals' empty p shells aren't projected on, so their neighbours' counts and shares take in part of that weight."]}, "run_times": {"this_property": ["Our DFT code, r²SCAN single point with density of states, 2 runs (10 atoms, 275 k-points, 1,701-point k-mesh for the density of states): 16 s each on 16 vCPUs (AMD EPYC).", "Of these, the runs added for the analysis of the shells (methods run: r²SCAN) used 4.3 vCPU-minutes.", "Of these, the runs added for the analysis of the Fermi level (methods run: r²SCAN) used 4.3 vCPU-minutes.", "A calculation may also rest on runs that weren't added for it."]}}